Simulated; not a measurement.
{"formula": "Cs2NaBiCl6", "space_group": "Fm-3m", "property": "relaxed structure and ground state", "method": {"name": "AM05", "program": "VASP 6.6.1", "in_general": "The crystal is relaxed with density functional theory in VASP, a plane-wave PAW code, using AM05, a GGA functional, with spin. DFT starts from a learned potential's guess (PET-MAD or PET-OMat) where that lies near the starting structure, and from the starting structure too where the guess goes far. A few collinear magnetic orders are tried wherever a moment survives, and the relaxation keeps the starting symmetry unless such an order lowers it. All this is at 0 K, for perfectly ordered crystals, without zero-point energy, spin–orbit coupling, a Hubbard U or long-range dispersion forces. VASP gives the energies, forces and stresses, and our own optimiser moves the atoms and the cell, with the stress corrected for the finite cutoff.", "caveats": ["Spin–orbit coupling, which is left out, may narrow this gap. In our tests on 266 insulators with bismuth, pooled over methods from PBE and r²SCAN to hybrids and G₀W₀, it took 0.45 eV off the gap in the median, and up to 1.7."]}, "values": {"volume_Å3_per_atom": 33.15, "density_g_per_cm3": 3.56, "band_gap_eV": 3.71, "least_direct_gap_eV": 3.87, "magnetic_order": "none"}, "structure": {"cell": {"a": 10.986}, "sites": [["Cs", "8c", 0.25, 0.25, 0.25], ["Na", "4a", 0, 0, 0], ["Bi", "4b", 0.5, 0.5, 0.5], ["Cl", "24e", 0.254, 0, 0]], "relaxed_in": "AM05", "starting_structure": "a measured one from the Crystallography Open Database", "before_relaxation": {"space_group": "Fm-3m", "cell": {"a": 10.843}, "sites": [["Cs", "8c", 0.25, 0.25, 0.25], ["Na", "4a", 0, 0, 0], ["Bi", "4b", 0.5, 0.5, 0.5], ["Cl", "24e", 0.2523, 0, 0]]}}, "measured": ["Measured at 298 K: a = 10.843 Å (Majher et al., Chemistry of Materials, 2019; COD 4002957). The relaxed volume is 4.0% larger. In the measured cell, the relaxed fractional coordinates put every atom within 0.02 Å of its measured place."], "notes_on_the_results": {"notes": ["Relaxed Cs₂NaBiCl₆: space group Fm-3m, 10 atoms in the primitive cell, 33.15 Å³ per atom, 3.56 g/cm³", "Neighbours: Cs has 12 Cl at 3.88 Å [CsCl₁₂ cuboctahedron]. Na has 6 Cl at 2.79 Å [NaCl₆ octahedron]. Bi has 6 Cl at 2.70 Å [BiCl₆ octahedron]. Cl has 1 Bi at 2.70 Å, 1 Na at 2.79 Å and 4 Cs at 3.88 Å.", "Elemental Cl couldn't be calculated in AM05, so there is no formation energy.", "Magnetism: no moments survive from a start with parallel spins.", "Band gap (AM05): 3.71 eV, indirect, from W to L. The least direct gap is 3.87 eV, at L. Spin–orbit coupling, which is left out, may narrow this gap. In our tests on 266 insulators with bismuth, pooled over methods from PBE and r²SCAN to hybrids and G₀W₀, it took 0.45 eV off the gap in the median, and up to 1.7."]}, "run_times": {"this_calculation": ["VASP, AM05 single point, 2 runs (10 atoms): 21 s (16 k-points, spin-polarised, light settings) and 35 s (4×4×4 k-mesh) on 16 vCPUs.", "The learned potential PET-OMat, finite-difference Hessian to precondition DFT's relaxation (10 atoms): 6 s on 4 vCPUs (Intel Xeon).", "VASP, AM05 relaxation (10 atoms, 16 k-points, 3 steps): 53 s on 16 vCPUs (Intel Xeon).", "VASP, AM05 single point with band energies (10 atoms, 3×3×3 k-mesh, bands at 33 k-points): 86 s on 16 vCPUs (AMD EPYC).", "Together these used 52 vCPU-minutes."]}}